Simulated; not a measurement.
{"formula": "RbH", "space_group": "Fm-3m", "property": "infrared spectrum", "method": {"name": "r²SCAN+rVV10, from the harmonic vibrations at Γ and the Born charges, with the response to a field in r²SCAN", "program": "dft", "known_error": "In our tests of r²SCAN on 200 measured infrared and Raman lines of 41 crystals, half of the frequencies were within 1.6% and nine in ten within 7%, soft ones worst, but no intensity was compared with a measurement."}, "notes": ["By symmetry, the optical modes are T1u, seen in infrared spectra alone.", "The lines are at their harmonic, transverse frequencies. Stability away from Γ wasn't calculated. Intensities are areas, averaged over directions and for a mole of the formula as it's written. A relative one has the largest as 100. Only the main shares of the kinetic energy are given.", "The remaining notes are on the crystal's structure and ground state.", "The gap in r²SCAN+rVV10 is typically 20 to 30% too narrow, by our tests."], "caution": "The crystal's structure or ground state is in some doubt; see the notes after the results.", "values": {"infrared_active_lines": 1, "strongest_line_cm-1": 469, "its_intensity_km_per_mol": 3048, "total_intensity_km_per_mol": 3048, "highest_polar_longitudinal_frequency_cm-1": 766, "lines": [{"frequency_cm-1": 469, "symmetry": "T1u", "relative_intensity": 100, "raman_active": false, "kinetic_energy": "H 99%"}]}, "structure": {"cell": {"a": 5.948}, "sites": [["Rb", "4a", 0, 0, 0], ["H", "4b", 0.5, 0.5, 0.5]], "relaxed_in": "r²SCAN+rVV10", "starting_structure": "a measured one, of the deuterated compound, from the Crystallography Open Database"}, "ground_state": {"method": "r²SCAN+rVV10", "program": "dft", "energy_above_hull_meV_per_atom": 0, "magnetic_order": "none"}, "notes_on_the_results": {"notes": ["The Born charges, as means over directions and each element's atoms, are 1.02 for Rb and −1.02 for H. A flat surface's strongest phonon polariton, at which the permittivity is −1, lies at 697 cm⁻¹.", "The remaining notes are on the crystal's structure and ground state.", "Learned potentials relaxed some other structures of this formula and put them higher, and DFT didn't calculate them, so one may still be lower."]}, "run_times": {"this_property": ["r²SCAN+rVV10 finite-difference Γ-point phonons with their ground state (2 atoms, 6×6×6 k-mesh): 9 s on 4 vCPUs (Intel Xeon).", "r²SCAN DFPT permittivity and Born charges with their ground state (2 atoms, 6×6×6 k-mesh, further k-points of its own for the field's response): 5 s on 4 vCPUs (AMD EPYC).", "Together these used 56 vCPU-seconds."]}}